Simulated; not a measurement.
{"formula": "CaNi2Sb2", "space_group": "P4/nmm", "property": "Mössbauer parameters", "of": {"nucleus": "121Sb"}, "method": {"name": "r²SCAN", "program": "dft", "known_error": "In our tests its isomer shifts missed 16 measured ones by 0.5 mm/s on average, and its quadrupole couplings missed 83 measured ones of various elements, three of them Sb's, by 10% in the median."}, "notes": ["The parameters are for atoms at rest. Velocities are for the γ ray of 37.13 keV. The coupling is eQVzz, for the ground level's tabulated quadrupole moment Q of −543 mb (Stone, IAEA, INDC(NDS)-0833, 2021). A site's number counts its element's sites in the structure's order.", "The isomer shift is against InSb, from the density at the nucleus by a straight line that is fitted to the measured shifts of 16 sites. In our tests that line put InSb itself at +0.47 mm/s, and not at zero. How well it ranks similar crystals hasn't been tested.", "Spin–orbit coupling is left out, which can move the gradients at and beside Sb. In our tests it moved some heavy elements' by next to nothing, and Bi's in Bi₂Se₃ by over half."], "values": {"sites": {"Sb1": {"isomer_shift_mm_per_s": 0.1, "quadrupole_coupling_mm_per_s": 8.51, "Vzz_1e21_V_per_m2": -19.4, "asymmetry": 0, "Vzz_axis": "along c"}, "Sb2": {"isomer_shift_mm_per_s": 2.05, "quadrupole_coupling_mm_per_s": 0.2, "Vzz_1e21_V_per_m2": -0.45, "asymmetry": 0, "Vzz_axis": "along c (towards a neighbouring Ni)"}}, "mean_isomer_shift_mm_per_s": 1.08}, "structure": {"origin_choice": 2, "cell": {"a": 4.408, "c": 10.141}, "sites": [["Ca", "2c", 0.25, 0.25, 0.238], ["Ni", "2a", 0.75, 0.25, 0], ["Ni", "2c", 0.25, 0.25, 0.6263], ["Sb", "2b", 0.75, 0.25, 0.5], ["Sb", "2c", 0.25, 0.25, 0.8728]], "relaxed_in": "r²SCAN", "starting_structure": "a calculated one, made by putting other elements into a structure from the Materials Project or the Crystallography Open Database and relaxing it with the learned potential PET-OMat"}, "ground_state": {"method": "r²SCAN", "program": "dft", "energy_above_hull_meV_per_atom": 13, "magnetic_order": "none"}, "notes_on_the_results": {"notes": ["By Löwdin's projections, Sb1's valence shell holds 1.66 s and 3.57 p electrons, of which the p orbital along the axis of Vzz holds 1.38 electrons, and the two across it 1.09 each on average; Sb2's valence shell holds 1.59 s and 3.89 p electrons, of which the p orbital along the axis of Vzz holds 1.27 electrons, and the two across it 1.31 each on average. These counts move charge from anions to cations, so they compare only between sites with like neighbours, and to about 0.03 electron. In our tests such counts followed large changes of a gradient, but not always those of about 10%. In a few test crystals an s electron was worth about −19 mm/s of shift, and a p electron +1."]}, "run_times": {"this_property": ["r²SCAN single point with electric field gradients, 2 runs (10 atoms): 15 s (968 k-points) and 22 s (2,028 k-points) on 16 vCPUs (AMD EPYC).", "r²SCAN single point (10 atoms, 432 k-points): 41 s on 4 vCPUs (AMD EPYC).", "Together these used 13 vCPU-minutes."]}}